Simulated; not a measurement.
{"formula": "Zn3TeSe2", "space_group": "Cc", "property": "point defect", "of": {"defect": "Al on Zn's site", "site": ["Zn", "4a", 0, 0.0824, 0]}, "method": {"name": "HSE06 supercell at one k-point, with the atoms held where r²SCAN+rVV10 left them after a search in PBEsol, and corrected for its size", "program": "VASP 6.6.1, with our DFT code for the band gap and the permittivities, and pydefect 0.10.1 for the correction", "known_error": "Twenty donors' levels were 0.13 eV from measured ones on average, but the eight deeper than 0.1 eV were 0.3 off and the worst 1.2."}, "notes": ["Only the nearest neighbours are listed, so longer bonds may be left out.", "A shallow level's depth isn't the hybrid's own, since the model takes its mass and permittivity from the study in r²SCAN.", "The remaining notes are on the crystal's structure and ground state.", "The gap in r²SCAN+rVV10 is typically 20 to 30% too narrow, by our tests.", "With spin–orbit coupling a gap in r²SCAN+rVV10 is usually too narrow, so it needn't be nearer the real one than the gap without."], "caution": "Some of these results are doubtful; see the notes after them.", "values": {"host_band_gap_eV": 2.27, "stable_charges": [1, 0], "transition_levels": [{"charges": "+1/0", "above_valence_band_eV": 2.25, "below_conduction_band_eV": 0.02, "kind": "shallow donor"}]}, "structure": {"cell": {"a": 7.088, "b": 12.278, "c": 7.086, "beta": 109.43}, "sites": [["Zn", "4a", 0, 0.0824, 0], ["Zn", "4a", 0.0215, 0.2409, 0.5016], ["Zn", "4a", 0.0264, 0.4066, 0.0202], ["Te", "4a", 0.3911, 0.0853, 0.1315], ["Se", "4a", 0.39, 0.2541, 0.6326], ["Se", "4a", 0.3912, 0.4172, 0.1319]], "relaxed_in": "r²SCAN+rVV10", "starting_structure": "a calculated one from the Alexandria database"}, "ground_state": {"method": "r²SCAN+rVV10", "program": "our DFT code", "energy_above_hull_meV_per_atom": 14, "magnetic_order": "none"}, "notes_on_the_results": {"notes": ["Charges from +1 to −1 were calculated, in a supercell of 48 atoms whose images lie 10.8 Å apart. There, at one mean-value k-point, away from Γ, VASP relaxed 14 defect structures with PBEsol, and then, with r²SCAN+rVV10, the best at each charge that the defect held. A relaxation stops, often at its first step in the second functional, once it is predicted to gain under 4 meV more in the first or 8 meV in the second, and that gain is counted. One that runs out of steps may have up to 50 meV left. The size correction (after Kumagai and Oba) uses a static permittivity of 9.8. Of three sites it is on the one that is lowest at a charge of +1, by 0.01 and 0.01 eV in PBEsol. Its other charges were started only there, and on another site its levels may differ.", "VASP then ran HSE06 on three of the defect's structures and on the perfect cell, with the atoms held. Those are the states that were stable in r²SCAN or might become so, and the hybrid hasn't tested any other charge. The valence-band top is the perfect cell's highest level, moved by r²SCAN's step from its k-point to the true top, and the gap of 2.3 eV is HSE06's by our DFT code. These values leave out spin–orbit coupling, which narrows the ground state's gap by 0.16 eV.", "As the Fermi level rises through the gap, the defect's charge goes from +1 to 0. (+1/0) is shallow: no deeper state of its electron was found, and a hydrogen-like model with a calculated band mass of 0.13 free-electron masses binds it by roughly 0.019 eV. No negative state was found to be stable in the gap (though the crossing (+1/−1) lies only 0.33 eV inside the conduction band).", "Counting from the valence-band top, the study from r²SCAN+rVV10's energies, in the same gap, has (+1/0) shallow, about 0.019 eV from the conduction-band bottom by a hydrogen-like model.", "At a charge of +1, it has 3 Se at 2.42 Å and 1 Te at 2.60 Å, where Zn had 3 Se at 2.46 Å and 1 Te at 2.61 Å.", "In HSE06 some of the charge is in a band at a charge of 0, so that state is left out.", "These further numbers aren't settled. A state at a charge of 0 isn't counted, since some of the charge is in a band. If it is counted, then by HSE06's own states, at +1, 0 and −1, (+1/0) lies 0.59 eV inside the conduction band. The energy of so spread an electron depends on the cell. At its one k-point, the perfect crystal's lowest empty level lies 0.96 eV above the conduction-band bottom, and the electron gains up to 0.11 eV by exchange with itself."]}, "run_times": {"this_property": ["Our DFT code, r²SCAN single point (12 atoms, 36 k-points): 19 s on 4 vCPUs (Intel Xeon Platinum 8259CL).", "Our DFT code, r²SCAN single point (12 atoms, 135 k-points): 13 s on 16 vCPUs (Intel Xeon).", "Our DFT code, r²SCAN single point with band energies (12 atoms, 36 k-points, bands at 64 k-points): 9 s on 16 vCPUs (AMD EPYC).", "Our DFT code, r²SCAN single point with band energies, 2 runs (12 atoms): 10 s (36 k-points, bands at 5 k-points) and 36 s (4×4×4 k-mesh, bands at 4 k-points) on 4 vCPUs.", "Our DFT code, HSE06 single point (12 atoms, 36 k-points): 76 s on 16 vCPUs (AMD EPYC).", "Our DFT code, r²SCAN DFPT Γ-point phonons, permittivity and Born charges with their ground state (12 atoms, 60 k-points, 6×6×6 k-mesh for the density and further k-points of its own for the field's response): 10 s on one H100 GPU.", "pydefect, finite-size charge corrections, 18 runs: 2 to 3 s each on 4 vCPUs, summing to 41 s.", "Its runs, timed or not, include those on the perfect crystal, and the semilocal search for the defect's structures."]}}